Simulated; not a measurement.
{"formula": "Ta5Nb4Al", "space_group": "C2/m", "property": "relaxed structure and formation energy", "method": {"name": "r²SCAN", "program": "dft", "known_error": "On alloys and other crystals with few anions or none in our tests, it missed measured formation enthalpies by 0.05 eV per atom and volumes by 1.5% on average. Its competing phases and elements may have used any of our builds. Put on one zero, their energies agreed within 0.13 meV per atom in nine of ten, but about one magnetic run in fifty ended in another state."}, "notes": ["A learned potential took the relaxation's first steps, and DFT finished it. No distortion of lower symmetry was looked for, except any that an order of spins or orbitals brings, so the crystal may be unstable against one.", "The values with spin–orbit coupling rest on a further run, with no atom moved. All the others leave it out.", "The hull is built from a list of measured and predicted phases of these elements, in the same method. Most of those were relaxed by a learned potential and then loosely by DFT, which in a few left the potential's cell as it was.", "In our tests the cohesive energies of 22 transition metals missed by 0.4 eV per atom on average, and a compound carries its elements' errors in proportion.", "The states at the Fermi level are averaged over about 0.1 eV.", "A label such as Ta1 counts that element's sites, in the structure's order.", "The formation energy is relative to bcc Ta, bcc Nb and fcc Al.", "Our list of phases has no other structure of this formula, so none was compared."], "values": {"formation_energy_eV_per_atom": -0.056, "energy_above_hull_meV_per_atom": 56, "cohesive_energy_eV_per_atom": 6.97, "band_gap_eV": 0.0, "states_at_fermi_level_per_eV_per_atom": 0.97, "unenhanced_sommerfeld_coefficient_mJ_per_K2_per_mol_of_atoms": 2.28, "density_g_per_cm3": 12.18, "volume_Å3_per_atom": 17.77, "magnetic_order": "none", "formation_energy_with_spin_orbit_eV_per_atom": -0.06, "band_gap_with_spin_orbit_eV": 0.0, "states_at_fermi_level_with_spin_orbit_per_eV_per_atom": 0.99, "dimensions_of_bonding": 3, "is_polar": false, "nearest_neighbours_Å": {"Ta–Nb": 2.8, "Ta–Ta": 2.81, "Ta–Al": 2.82}, "neighbours": {"Ta1": "2 Al at 2.82 Å, 6 Nb (4 at 2.86 and 2 at 3.32 Å) and 6 Ta (2 at 2.92 and 4 at 3.21 Å)", "Ta2": "6 Ta at 2.81 to 3.25 Å, 7 Nb (3 at 2.82 to 2.91 and 4 at 3.26 to 3.34 Å) and 1 Al at 3.36 Å", "Ta3": "6 Nb (4 at 2.80 to 2.94 and 2 at 3.32 Å), 6 Ta (2 at 2.84 and 4 at 3.21 to 3.43 Å) and 2 Al at 2.87 Å", "Nb1": "8 Ta at 2.82 to 3.32 Å, 5 Nb (2 at 2.83, 2 at 2.85 and 1 at 3.32 Å) and 1 Al at 2.87 Å", "Nb2": "8 Ta (6 at 2.80 to 2.91 and 2 at 3.34 Å), 4 Nb (2 at 2.83, 1 at 3.32 and 1 at 3.38 Å) and 2 Al at 3.21 Å", "Al": "8 Ta (2 at 2.82, 4 at 2.87 and 2 at 3.36 Å) and 6 Nb (2 at 2.87 and 4 at 3.21 Å)"}, "lowest_mixture_of_other_formulas": [{"formula": "Ta9Nb5Al2", "space_group": "P1", "share_of_atoms": 0.8, "formation_energy_eV_per_atom": -0.139, "structure_is_from": "our own calculations"}, {"formula": "Ta3Nb13", "space_group": "Amm2", "share_of_atoms": 0.141, "formation_energy_eV_per_atom": -0.003, "structure_is_from": "Alexandria"}, {"formula": "Ta2Nb3", "space_group": "C2/m", "share_of_atoms": 0.059, "formation_energy_eV_per_atom": -0.005, "structure_is_by_analogy": true}], "energy_above_that_mixture_meV_per_atom": 56}, "structure": {"cell": {"a": 13.794, "b": 4.611, "c": 5.633, "beta": 97.38}, "sites": [["Ta", "2a", 0, 0, 0], ["Ta", "4i", 0.2026, 0, 0.9018], ["Ta", "4i", 0.4009, 0, 0.2829], ["Nb", "4i", 0.199, 0, 0.4006], ["Nb", "4i", 0.402, 0, 0.786], ["Al", "2c", 0, 0, 0.5]], "relaxed_in": "r²SCAN", "before_relaxation": {"source": "a calculated one from the Alexandria database", "space_group": "C2/m", "cell": {"a": 13.8, "b": 4.634, "c": 5.682, "beta": 97.59}, "sites": [["Ta", "2a", 0, 0, 0], ["Ta", "4i", 0.2023, 0, 0.9016], ["Ta", "4i", 0.4005, 0, 0.2851], ["Nb", "4i", 0.199, 0, 0.4009], ["Nb", "4i", 0.4018, 0, 0.7873], ["Al", "2c", 0, 0, 0.5]]}}, "notes_on_the_results": {"notes": ["No lower state came from starting with parallel or opposed spins."]}, "run_times": {"relaxation_and_ground_state": ["The learned potential PET-MAD, first guess at the structure, which DFT may not use (10 atoms): 11 s on 4 vCPUs (Intel Xeon).", "r²SCAN single point, 3 runs (10 atoms): from 6 s (192 k-points, light settings) to 15 s (50 k-points, spin-polarised) on 4 vCPUs (AMD EPYC), summing to 28 s.", "r²SCAN single point, 18 runs: from 6 s to 20 s (both of those: 10 atoms, 192 k-points, spin-polarised, light settings) on 16 vCPUs (AMD EPYC), summing to 3.0 min.", "r²SCAN relaxation (10 atoms, 240 k-points, 7 steps): 10 s on 16 vCPUs (AMD EPYC).", "r²SCAN single point with band energies (10 atoms, 270 k-points, bands at 341 k-points): 15 s on 16 vCPUs (AMD EPYC).", "r²SCAN single point with density of states (10 atoms, 135 k-points, 1,080-point k-mesh for the density of states): 10 s on 16 vCPUs (AMD EPYC).", "r²SCAN+SOC single point with density of states (10 atoms, 135 k-points, 1,080-point k-mesh for the density of states): 32 s on 16 vCPUs (AMD EPYC).", "Together these used 68 vCPU-minutes."]}}